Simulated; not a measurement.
{"formula": "RbNa2BS3", "space_group": "Pmmn", "property": "Bader charges", "method": {"name": "r²SCAN+rVV10, with Bader's analysis of the density", "program": "our DFT code", "known_error": "In our tests on over 100 crystals, our DFT code's and VASP's mean charges of an element differed by 0.01 e in the median, and by about 0.3 e at most, in perchlorates, where our DFT code's match a calculation with all the electrons."}, "notes": ["A Bader charge is not an oxidation state: in a salt it's usually smaller, and in an alloy it also counts how the atoms share the space.", "Our own script averages the atoms' charges, and gives any maximum of the density on a bond between two like atoms of a non-metal or metalloid to those atoms.", "The remaining notes are on the crystal's structure and ground state.", "The gap in r²SCAN+rVV10 is typically 20 to 30% too narrow, by our tests."], "values": {"mean_charges_e": {"Rb": 0.84, "Na": 0.85, "B": 1.74, "S": -1.43}, "mean_basin_volumes_Å3": {"Rb": 30.8, "Na": 9.5, "B": 4.7, "S": 37.9}}, "structure": {"origin_choice": 2, "cell": {"a": 6.878, "b": 7.256, "c": 6.741}, "sites": [["Rb", "2a", 0.25, 0.25, 0.0807], ["Na", "4e", 0.25, 0.53, 0.6203], ["B", "2b", 0.25, 0.75, 0.2201], ["S", "2b", 0.25, 0.75, 0.9511], ["S", "4f", 0.5219, 0.25, 0.6393]], "relaxed_in": "r²SCAN+rVV10", "starting_structure": "a calculated one, made by putting other elements into a structure from the Materials Project or the Crystallography Open Database and relaxing it with the learned potential PET-OMat"}, "ground_state": {"method": "r²SCAN+rVV10", "program": "our DFT code", "energy_above_hull_meV_per_atom": 12, "magnetic_order": "none"}, "run_times": {"this_property": ["Our DFT code, r²SCAN+rVV10 single point with Bader charges (14 atoms, 108 k-points): 16 s on 4 vCPUs (AMD EPYC)."]}}